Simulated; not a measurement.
{"defect": "a dangling bond on O, backed by one Ge", "place": "5.3 Å into the amorphous GeO₂ from interface 2, Ge(111) under GeO₂", "stack": "GeO₂ on Ge(111)", "series": ["the dangling bonds of one stack, in a stack of GeO₂ on Ge(111)"], "model": "The clean cell has 187 atoms and is 12.0 × 10.6 Å in the plane. It repeats 16 Å of Ge and 12 Å of amorphous GeO₂, with no vacuum. In the plane the Ge has r²SCAN's lattice constant (a = 5.677 Å). The film is one small, fully bonded network of about 3.7 g/cm³, which stands in for the glass. The channel's atoms with one, two and three bonds to O number 7, 0 and 1 at interface 1, and 7, 0 and 1 at interface 2. The cell is one of 48 networks that were annealed by switching bonds under a model of springs, with four H atoms on chosen sorts of site. The learned potential PET-MAD relaxed the lowest, and r²SCAN chose among eight for a low energy, a clean gap, a small field in the channel and a usual density. The cell was aged until 47 anneals and pushes with PET-MAD proposed nothing that r²SCAN put 0.01 eV lower. r²SCAN then relaxed its atoms and its period. A real interface has many local structures, and this is only one.", "method": "Plane-wave PAW DFT in our DFT code, with waves that fade out about a cutoff of 510 eV and end at 561, the one k-point (¼, ¼, ¼) and 0.01 eV of Gaussian smearing. The meta-GGA r²SCAN and the screened hybrid HSE06 each relaxed all the atoms, at a fixed lattice. The learned potential PET-MAD, which knows no charge, relaxed 19 starts near this site and proposed 4 forms. Rough neutral single points, and then the relaxed states' orbitals, suggested which charges could be stable with the Fermi level between about -1.6 and 1.8 eV on HSE06's scale below. No charge past ±4 was tried, nor past ±2 in a cell that differs from the clean one only by an O atom or an added H. r²SCAN relaxed the likeliest forms, and some that were built by rule, with the charge 0 or −1. HSE06 relaxed the lowest of them and further starts, with the charge +1, 0 or −1. Each charge's lowest state was then solved again, in every functional, with a free spin and a search for lower electronic states. A charge counts only if it stays at the defect. Its periodic images are removed by this study's own solution of Komsa and Pasquarello's model, with a Gaussian charge and a fitted dipole between layers of calculated permittivity, lined up at the far atoms. As a check, HSE06 relaxed each state again in a cell of twice the area, without that search. A layer's band edges are calculated apart, in the same functional on a k-mesh, and lined up by the potential at its inner atoms. They are the bulk material's, and lack a thin layer's confinement, though a monolayer's are those of the lone sheet. A crystal's have r²SCAN's shift from spin–orbit coupling, which nothing else has, and a glass's lie in the tails of its bands. No energy has vibrations or temperature.", "known_errors": "Against 10 measured levels of dangling bonds at Si and SiC under SiO₂, HSE06 was 0.58 eV off on average (28% of the gap). That failed our check, as it did no better between like cases than predicting no change. On Si its +1/0 levels were on average 0.31 eV too low (28%), and its 0/−1 levels 0.13 eV too high (12%). On SiC those of a C adatom over a second-layer C, which may not be the measured centre, were 2.01 eV too high (62%). Against 46 measured levels of main-group defects in bulk crystals, placed in the middle of such stacks' channels, HSE06 gave a value for 43, and was 0.13 eV off on average (7% of the gap). That missed our marks, but beat predicting no change between like cases. Against 24 measured levels of transition metals placed likewise, HSE06 was 0.18 eV off on average (13% of the gap). That passed our check. Against 9 measured levels in insulators, which are less surely assigned, HSE06 gave a value for 7, and was 0.54 eV off on average (8% of the insulator's calculated gap), mostly too low. That missed our marks, but beat predicting no change between like cases. Against 36 measured valence offsets at insulators, HSE06 was 0.73 eV off on average (36% of their size), mostly too low. That missed our marks, but beat predicting no change between like cases. HSE06's isotropic hyperfine couplings were a median of 22% from 9 measured ones. That missed our marks, but beat predicting no change between like cases. This stack's HSE06 barrier for holes from Ge into amorphous GeO₂, as a mean over its interfaces, is 0.59 eV (15%) under the median of 3 laboratories' measurements, which span 0.9 eV. A 4×4 k-mesh moved r²SCAN's formation energies of seven defects by up to 0.03 eV (about 1%) in a stack on Si that is 12 Å wide, and a Si vacancy's by 0.18 eV (about 5%) in one of 11 Å. The search for forms had one round unless the method says two, and it can miss a lower one, above all in a glass. After one round, a harder search put some charge over 0.1 eV lower in r²SCAN in 18 of 70 random defects, by 0.55 eV on average (19% of those formation energies) and up to 1.3. After two, a third round did so in 8 of 50 others, by 0.47 eV on average (23% of those formation energies) and up to 1.0. A state with fewer than two unpaired electrons had our DFT code's light search for lower electronic states, and its standard one lowered none of 180 such states. In 139 defects, VASP's r²SCAN levels on the same structures differed by 0.02 eV on average (0.8% of the first layer's HSE06 gap).", "notes": ["It was made by taking an H atom off, so its formation energy counts from the passivated site.", "The defect may have further levels in its own layer's wider gap, since a charge whose orbital lies in the bands of Ge can't be kept on it here.", "At a level outside the gap of Ge, one of the two charges would in time give its carrier to those bands. It stays at the defect here, since this thin cell's gap is wider or its own atoms hold it."], "conventions": "Edges, levels and orbitals count from each functional's own valence edge of Ge, where that layer comes nearest to the defect. A formation energy has the Fermi level there, and exchanges atoms with H₂ molecules. Atoms keep their numbers in the clean stack. The near atoms' places count from the defect's centre, with z across the layers. Each is at its periodic image nearest that, so a bond may cross the cell's edge. An IAO charge is an atom's charge in our DFT code's intrinsic atomic orbitals. A distortion includes any shift of whole layers against each other, which so small a cell can exaggerate.", "the_site_in_the_clean_stack_in_HSE06": {"atoms": [{"atom": "H96", "bonds_angstrom": ["O 0.966"], "iao_charge": 0.41}, {"atom": "O95", "bonds_angstrom": ["H 0.966", "Ge 1.734"], "bond_angles_degrees": [110.8], "iao_charge": -0.8}]}, "band_edges_eV": {"HSE06": {"Ge": {"valence": 0.0, "conduction": 0.67}, "amorphous GeO₂": {"valence": -3.37, "conduction": 1.82}}, "HISS": {"Ge": {"valence": 0.0, "conduction": 0.93}, "amorphous GeO₂": {"valence": -3.87, "conduction": 2.41}}, "TASK": {"Ge": {"valence": 0.0, "conduction": 0.73}, "amorphous GeO₂": {"valence": -2.95, "conduction": 2.28}}, "r²SCAN": {"Ge": {"valence": 0.0, "conduction": 0.26}, "amorphous GeO₂": {"valence": -2.7, "conduction": 1.24}}, "G₀W₀ from HSE06, in the bulk crystal, on HSE06's scale, with no like correction to the defect's levels": {"known_error": "G₀W₀'s edges aren't shown to be better than the hybrids'.", "Ge": {"valence": -0.51, "conduction": 0.27}}}, "lowest held charges as the Fermi level rises through the gap of Ge": {"HSE06": ["−1"], "HISS": ["−1"], "TASK": ["−1"], "r²SCAN": ["−1"]}, "charge_transition_levels": [{"charges": "0/−1", "eV": {"HSE06": -0.6, "HISS": -0.25, "TASK": -0.61}, "against Ge": {"under the valence edge": ["HSE06", "HISS", "TASK"]}, "in_HSE06": {"both_charges_can_be_the_lowest": true, "mass_weighted_distortion_angstrom_root_u": 11.3, "note": "The two charges differ in their bonds, so the distortion and any relaxation energy include that rebonding, which may have a barrier.", "from the edges of Ge, eV": {"over_valence": -0.6, "under_conduction": 1.27}, "from the edges of amorphous GeO₂, eV": {"over_valence": 2.77, "under_conduction": 2.42}, "at the fixed atoms of charge 0": {"relaxation_energy_eV": 1.51}, "eV in a cell of twice the area": -0.61}}], "charge_states": [{"charge": "0", "formation_energy_eV": {"HSE06": 3.14, "HISS": 3.19}, "in_HSE06": {"net_spin_moment_mu_B": 1, "atoms": [{"atom": "O95", "bonds_angstrom": {"Ge109": 1.773}, "iao_charge": -0.43, "iao_charge_in_the_clean_stack": -0.8}], "largest_move_of_a_host_atom_angstrom": {"within 5 Å": 0.06, "beyond": 0.05}, "hirshfeld_spins": {"O95": 0.91}, "hyperfine_couplings_MHz": [{"atom": "O95", "isotope": "O-17", "isotropic": -35.6, "principal_values": [-317.2, 103.5, 107.0]}, {"atom": "Ge109", "isotope": "Ge-73", "isotropic": 26.2, "principal_values": [25.4, 26.1, 27.2]}, {"atom": "O176", "isotope": "O-17", "isotropic": -10.7, "principal_values": [-16.0, -8.1, -8.0]}, {"atom": "O139", "isotope": "O-17", "isotropic": -9.1, "principal_values": [-13.9, -6.7, -6.7]}], "localised_orbitals": [{"eV": -3.47, "spin": "down", "filling": 1.0, "share_on_the_near_atoms": 0.38, "largest_shares": {"O95": 0.29}}, {"eV": 0.31, "spin": "down", "filling": 0.0, "share_on_the_near_atoms": 0.98, "largest_shares": {"O95": 0.85}}], "included_correction_for_periodic_images_eV": 0.0, "near_atoms_angstrom": {"O95": [0.0, 0.0, 0.0], "Ge109": [1.54, -0.14, -0.87], "O139": [-2.29, -1.25, -1.0], "O184": [1.26, -1.23, -2.19], "O177": [2.11, 1.45, -1.23], "O176": [1.58, 0.04, 2.37], "O137": [2.81, -0.91, 0.02], "O144": [-2.43, -0.57, 1.83], "Ge97": [-2.48, -1.84, 0.64], "O164": [-1.12, -2.83, 1.1], "Ge107": [2.76, -1.06, 1.74], "Ge119": [0.99, -2.94, -2.25], "O179": [0.86, -3.74, -0.71], "O140": [0.25, 0.76, -3.94], "O138": [2.36, -2.72, 1.99], "Ge124": [-3.24, -1.0, -2.43], "Ge104": [-0.48, -4.23, 0.3]}}, "change of HSE06's formation energy in a cell of twice the area, eV": 0.0}, {"charge": "−1", "formation_energy_eV": {"HSE06": 2.54, "HISS": 2.94, "r²SCAN": 2.12}, "in_HSE06": {"net_spin_moment_mu_B": 0, "atoms": [{"atom": "O95", "bonds_angstrom": {"Ge109": 1.741, "Ge107": 1.827}, "bond_angles_degrees": [92.8], "iao_charge": -0.86, "iao_charge_in_the_clean_stack": -0.8}], "new_bonds_angstrom": {"O95–Ge107": 1.83}, "largest_move_of_a_host_atom_angstrom": {"within 5 Å": 1.17, "beyond": 0.42}, "localised_orbitals": [{"eV": -2.57, "spin": "both", "filling": 1.0, "share_on_the_near_atoms": 0.65, "largest_shares": {"O95": 0.3, "O176": 0.14, "O136": 0.08}}, {"eV": -2.49, "spin": "both", "filling": 1.0, "share_on_the_near_atoms": 0.5, "largest_shares": {"O95": 0.22, "O176": 0.1, "O137": 0.04, "O184": 0.04}}, {"eV": -1.87, "spin": "both", "filling": 1.0, "share_on_the_near_atoms": 0.6, "largest_shares": {"O137": 0.3, "O95": 0.22}}], "included_correction_for_periodic_images_eV": 0.11, "near_atoms_angstrom": {"O95": [1.02, -0.35, 0.59], "Ge109": [1.91, -0.38, -0.91], "O184": [1.18, -1.29, -2.21], "O139": [-2.34, -1.28, -0.96], "O177": [2.2, 1.27, -1.4], "Ge107": [2.41, -1.05, 1.54], "O164": [-1.24, -2.88, 1.13], "Ge97": [-2.64, -1.95, 0.63], "O144": [-2.74, -0.73, 1.86], "O137": [3.23, -1.24, -0.17], "O176": [1.59, -0.52, 3.06], "Ge119": [0.94, -3.0, -2.24], "O179": [0.82, -3.77, -0.68], "O140": [0.24, 0.82, -3.93], "O138": [2.39, -2.8, 1.87], "Ge124": [-3.23, -1.03, -2.42], "Ge104": [-0.52, -4.24, 0.33]}}, "change of HSE06's formation energy in a cell of twice the area, eV": 0.0, "higher_forms_without_the_electronic_search": {"r²SCAN": [{"eV_higher": 0.03, "net_spin_moment_mu_B": 0, "new_bonds_angstrom": {"O95–Ge97": 1.9}}]}}], "charges_tried_and_not_held": {"HSE06": {"+1": "a hole lay in the stack's own filled states, wholly or in part"}, "r²SCAN": {"0": "a hole lay in the stack's own filled states, wholly or in part"}}, "agreement_of_the_functionals": {"formation_energies_of_one_sign": "2 of 2"}, "run_times": ["r²SCAN relaxation in our DFT code, 8 runs (186 to 187 atoms): 116 to 714 s each on 16 vCPUs (AMD EPYC, AMD EPYC 9755, Intel Xeon, Intel Xeon 6975P-C, Intel Xeon Platinum 8488C).", "search of the defect's forms with the learned potential PET-MAD (186 atoms): 189 s on 16 vCPUs (AMD EPYC).", "r²SCAN single point with a search for lower states in our DFT code, 2 runs (186 to 187 atoms): 158 to 767 s each on 16 vCPUs (AMD EPYC, Intel Xeon).", "r²SCAN rough single points on the proposed forms in our DFT code (186 atoms): 169 s on 16 vCPUs (Intel Xeon 6975P-C).", "HSE06 relaxation in our DFT code, 3 runs (186 to 187 atoms): 456 to 2,179 s each on 16 vCPUs (AMD EPYC).", "HSE06 single point with a search for lower states in our DFT code (187 atoms): 43 s on one H100.", "HSE06 relaxation in our DFT code (186 atoms): 720 s on 32 vCPUs (AMD EPYC).", "HSE06 single point with a search for lower states in our DFT code, 3 runs (186 atoms): 1,673 to 5,325 s each on 32 vCPUs (AMD EPYC, Intel Xeon).", "HISS single point with a search for lower states in our DFT code, 2 runs (186 atoms): 894 to 1,393 s each on 32 vCPUs (AMD EPYC).", "HISS single point with a search for lower states in our DFT code (187 atoms): 71 s on one H200.", "TASK single point with a search for lower states in our DFT code, 3 runs (186 to 187 atoms): 157 to 378 s each on 16 vCPUs (AMD EPYC).", "HSE06 relaxation in our DFT code (374 atoms): 2,540 s on 60 vCPUs (Intel Xeon).", "HSE06 relaxation in our DFT code, 2 runs (373 atoms): 52 to 128 s each on one H100."]}